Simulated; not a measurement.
{"material": "amorphous Hf₀.₈Si₀.₂O₂ on GaN", "family": "amorphous insulators on GaN and silicon carbide", "design": {"channel": "GaN", "host": "Hf", "guest": "Si", "share": 0.2, "nitrogen": 0}, "what": "one periodic stack of amorphous Hf₀.₈Si₀.₂O₂ and GaN(0001), with two interfaces", "formula": "Ga120Hf28H18N120O79Si7", "method": "Quenched from the melt with the learned potential PET-MAD, and partly relaxed in r²SCAN with the channel's inner planes held. The barriers use this stack's line-up, HSE06 edges for the channel, and dielectric-dependent PBE0 edges for the vibrating glass. The channel is two mirrored halves, whose backs are capped with hydrogen and face each other across a gap.", "check_against_measurements": {"summary": "Barriers for holes were compared with 18 photoemission values from three groups, mostly of simple oxides on GaN. A change of insulator within one group's values was 0.63 eV off, against 1.03 eV for predicting no change, but among the metal oxides alone it was hardly better than predicting no change. Barriers for electrons failed the same check (1.6 eV off, no better than no change), and oxynitrides, the interface's own dipole and the other properties are unchecked.", "properties": {"barrier for holes": {"bar": "missed, with an error in a change of 0.63 eV, where 0.5 was allowed and predicting no change gives 1.03", "least_change_taken_as_resolved": "0.65 eV"}}, "failed": {"barrier for electrons": "an error in a change of 1.63 eV, against a bar of 0.50 and 1.60 for predicting no change"}}, "caveats": ["The hybrid's gaps of these glasses can miss those of real films by about 2 eV either way. Silica's is 9.9 eV against a measured 8.9 (Afanas'ev and Stesmans, 2000), and MgO's barriers on GaN are 2.3 eV for holes and 0.1 for electrons, against a measured 1.2 and 2.8 (Supardan and colleagues, 2019)."], "caution": "Some of these results are doubtful; see the notes after them.", "against_photoemission": "This very pair wasn't compared. In the check's HfO₂ on GaN, the barrier for holes is 0.31 eV above the median of 2 series of measurements (whose values span 1.3 eV). This design may miss by another amount.", "quench_ps": 13.8, "barriers_ev": {"electrons": 2.419, "holes": 1.022}, "r2scan_gap_at_one_k_point_ev": 2.349, "largest_force_left_ev_angstrom": 0.065, "structure_from_learned_potential": {"lattice_angstrom": [[9.567, 5.524, 0.0], [-9.567, 5.524, 0.0], [0.0, 0.0, 45.317]], "sites_fractional": [["Ga", 0.9991, 0.4949, 0.6192], ["Ga", 0.1732, 0.8332, 0.622], ["Ga", 0.0017, 0.9983, 0.6197], ["Ga", 0.1716, 0.3332, 0.6187], ["Ga", 0.3378, 0.665, 0.6214], ["Ga", 0.3332, 0.1651, 0.6174], ["Ga", 0.5028, 0.4998, 0.6185], ["Ga", 0.6701, 0.8332, 0.6193], ["Ga", 0.5016, 0.0, 0.6165], ["Ga", 0.6687, 0.3352, 0.6175], ["Ga", 0.836, 0.6622, 0.6195], ["Ga", 0.8368, 0.1661, 0.6193], ["N", 0.1691, 0.6635, 0.607], ["N", 0.3331, 0.9983, 0.604], ["N", 0.1668, 0.1654, 0.6047], ["N", 0.3365, 0.5011, 0.6051], ["N", 0.502, 0.8309, 0.6055], ["N", 0.5003, 0.3333, 0.6044], ["N", 0.6706, 0.6668, 0.6051], ["N", 0.8353, 0.9987, 0.605], ["N", 0.6712, 0.1679, 0.6048], ["N", 0.8363, 0.4988, 0.6041], ["N", 0.0042, 0.8308, 0.6069], ["N", 0.0038, 0.3313, 0.6049], ["Ga", 0.1673, 0.6665, 0.563], ["Ga", 0.3324, 0.9992, 0.5615], ["Ga", 0.1663, 0.1665, 0.5617], ["Ga", 0.3336, 0.5006, 0.562], ["Ga", 0.5001, 0.8321, 0.562], ["Ga", 0.4999, 0.3335, 0.5614], ["Ga", 0.6675, 0.6669, 0.562], ["Ga", 0.8337, 0.9999, 0.562], ["Ga", 0.6679, 0.1671, 0.5616], ["Ga", 0.8341, 0.5002, 0.5615], ["Ga", 0.0011, 0.833, 0.5628], ["Ga", 0.0005, 0.3331, 0.5619], ["N", 0.0, 0.5, 0.5477], ["N", 0.1667, 0.8333, 0.5477], ["N", 0.0, 0.0, 0.5477], ["N", 0.1667, 0.3333, 0.5477], ["N", 0.3333, 0.6667, 0.5477], ["N", 0.3333, 0.1667, 0.5477], ["N", 0.5, 0.5, 0.5477], ["N", 0.6667, 0.8333, 0.5477], ["N", 0.5, 0.0, 0.5477], ["N", 0.6667, 0.3333, 0.5477], ["N", 0.8333, 0.6667, 0.5477], ["N", 0.8333, 0.1667, 0.5477], ["Ga", 0.0, 0.5, 0.5045], ["Ga", 0.1667, 0.8333, 0.5045], ["Ga", 0.0, 0.0, 0.5045], ["Ga", 0.1667, 0.3333, 0.5045], ["Ga", 0.3333, 0.6667, 0.5045], ["Ga", 0.3333, 0.1667, 0.5045], ["Ga", 0.5, 0.5, 0.5045], ["Ga", 0.6667, 0.8333, 0.5045], ["Ga", 0.5, 0.0, 0.5045], ["Ga", 0.6667, 0.3333, 0.5045], ["Ga", 0.8333, 0.6667, 0.5045], ["Ga", 0.8333, 0.1667, 0.5045], ["N", 0.1667, 0.6667, 0.4904], ["N", 0.3333, 1.0, 0.4904], ["N", 0.1667, 0.1667, 0.4904], ["N", 0.3333, 0.5, 0.4904], ["N", 0.5, 0.8333, 0.4904], ["N", 0.5, 0.3333, 0.4904], ["N", 0.6667, 0.6667, 0.4904], ["N", 0.8333, 1.0, 0.4904], ["N", 0.6667, 0.1667, 0.4904], ["N", 0.8333, 0.5, 0.4904], ["N", 0.0, 0.8333, 0.4904], ["N", 1.0, 0.3333, 0.4904], ["Ga", 0.1667, 0.6667, 0.4472], ["Ga", 0.3333, 1.0, 0.4472], ["Ga", 0.1667, 0.1667, 0.4472], ["Ga", 0.3333, 0.5, 0.4472], ["Ga", 0.5, 0.8333, 0.4472], ["Ga", 0.5, 0.3333, 0.4472], ["Ga", 0.6667, 0.6667, 0.4472], ["Ga", 0.8333, 1.0, 0.4472], ["Ga", 0.6667, 0.1667, 0.4472], ["Ga", 0.8333, 0.5, 0.4472], ["Ga", 0.0, 0.8333, 0.4472], ["Ga", 1.0, 0.3333, 0.4472], ["N", 0.0, 0.5, 0.4331], ["N", 0.1667, 0.8333, 0.4331], ["N", 0.0, 0.0, 0.4331], ["N", 0.1667, 0.3333, 0.4331], ["N", 0.3333, 0.6667, 0.4331], ["N", 0.3333, 0.1667, 0.4331], ["N", 0.5, 0.5, 0.4331], ["N", 0.6667, 0.8333, 0.4331], ["N", 0.5, 0.0, 0.4331], ["N", 0.6667, 0.3333, 0.4331], ["N", 0.8333, 0.6667, 0.4331], ["N", 0.8333, 0.1667, 0.4331], ["Ga", 0.0, 0.5, 0.3899], ["Ga", 0.1667, 0.8333, 0.3899], ["Ga", 0.0, 0.0, 0.3899], ["Ga", 0.1667, 0.3333, 0.3899], ["Ga", 0.3333, 0.6667, 0.3899], ["Ga", 0.3333, 0.1667, 0.3899], ["Ga", 0.5, 0.5, 0.3899], ["Ga", 0.6667, 0.8333, 0.3899], ["Ga", 0.5, 0.0, 0.3899], ["Ga", 0.6667, 0.3333, 0.3899], ["Ga", 0.8333, 0.6667, 0.3899], ["Ga", 0.8333, 0.1667, 0.3899], ["N", 0.1667, 0.6667, 0.3758], ["N", 0.3333, 1.0, 0.3758], ["N", 0.1667, 0.1667, 0.3758], ["N", 0.3333, 0.5, 0.3758], ["N", 0.5, 0.8333, 0.3758], ["N", 0.5, 0.3333, 0.3758], ["N", 0.6667, 0.6667, 0.3758], ["N", 0.8333, 1.0, 0.3758], ["N", 0.6667, 0.1667, 0.3758], ["N", 0.8333, 0.5, 0.3758], ["N", 0.0, 0.8333, 0.3758], ["N", 1.0, 0.3333, 0.3758], ["H", 0.3333, 1.0, 0.3533], ["H", 0.1667, 0.1667, 0.3533], ["H", 0.3333, 0.5, 0.3533], ["H", 0.5, 0.8333, 0.3533], ["H", 0.6667, 0.6667, 0.3533], ["H", 0.6667, 0.1667, 0.3533], ["H", 0.8333, 0.5, 0.3533], ["H", 0.0, 0.8333, 0.3533], ["H", 1.0, 0.3333, 0.3533], ["Ga", 0.9948, 0.4978, 0.0013], ["Ga", 0.1587, 0.8281, 0.9983], ["Ga", 0.9996, 0.9988, 0.9997], ["Ga", 0.1619, 0.3324, 0.0024], ["Ga", 0.3299, 0.6672, 0.0033], ["Ga", 0.3284, 0.1678, 0.9991], ["Ga", 0.4987, 0.5006, 0.9988], ["Ga", 0.6619, 0.8302, 0.0034], ["Ga", 0.4999, 0.9974, 0.999], ["Ga", 0.6657, 0.3348, 0.0039], ["Ga", 0.8302, 0.6721, 0.998], ["Ga", 0.8312, 0.1656, 0.9993], ["N", 0.1615, 0.6652, 0.0148], ["N", 0.3296, 0.9988, 0.011], ["N", 0.1644, 0.1645, 0.015], ["N", 0.3324, 0.4997, 0.0139], ["N", 0.4964, 0.8335, 0.0164], ["N", 0.494, 0.3316, 0.0139], ["N", 0.6631, 0.6631, 0.0149], ["N", 0.8329, 0.9993, 0.0132], ["N", 0.6634, 0.164, 0.0145], ["N", 0.8326, 0.5067, 0.0143], ["N", 0.9975, 0.8335, 0.014], ["N", 0.9951, 0.3322, 0.0152], ["Ga", 0.1656, 0.6668, 0.0576], ["Ga", 0.3329, 0.9997, 0.056], ["Ga", 0.1666, 0.1657, 0.0576], ["Ga", 0.3341, 0.5, 0.0574], ["Ga", 0.4997, 0.8339, 0.0584], ["Ga", 0.4983, 0.3331, 0.0573], ["Ga", 0.6667, 0.6654, 0.0575], ["Ga", 0.8342, 0.0006, 0.0571], ["Ga", 0.6662, 0.1653, 0.0574], ["Ga", 0.8341, 0.5023, 0.0574], ["Ga", 0.9996, 0.8331, 0.0569], ["Ga", 0.999, 0.3331, 0.0577], ["N", 0.0, 0.5, 0.0714], ["N", 0.1667, 0.8333, 0.0714], ["N", 0.0, 0.0, 0.0714], ["N", 0.1667, 0.3333, 0.0714], ["N", 0.3333, 0.6667, 0.0714], ["N", 0.3333, 0.1667, 0.0714], ["N", 0.5, 0.5, 0.0714], ["N", 0.6667, 0.8333, 0.0714], ["N", 0.5, 0.0, 0.0714], ["N", 0.6667, 0.3333, 0.0714], ["N", 0.8333, 0.6667, 0.0714], ["N", 0.8333, 0.1667, 0.0714], ["Ga", 0.0, 0.5, 0.1146], ["Ga", 0.1667, 0.8333, 0.1146], ["Ga", 0.0, 0.0, 0.1146], ["Ga", 0.1667, 0.3333, 0.1146], ["Ga", 0.3333, 0.6667, 0.1146], ["Ga", 0.3333, 0.1667, 0.1146], ["Ga", 0.5, 0.5, 0.1146], ["Ga", 0.6667, 0.8333, 0.1146], ["Ga", 0.5, 0.0, 0.1146], ["Ga", 0.6667, 0.3333, 0.1146], ["Ga", 0.8333, 0.6667, 0.1146], ["Ga", 0.8333, 0.1667, 0.1146], ["N", 0.1667, 0.6667, 0.1287], ["N", 0.3333, 1.0, 0.1287], ["N", 0.1667, 0.1667, 0.1287], ["N", 0.3333, 0.5, 0.1287], ["N", 0.5, 0.8333, 0.1287], ["N", 0.5, 0.3333, 0.1287], ["N", 0.6667, 0.6667, 0.1287], ["N", 0.8333, 1.0, 0.1287], ["N", 0.6667, 0.1667, 0.1287], ["N", 0.8333, 0.5, 0.1287], ["N", 0.0, 0.8333, 0.1287], ["N", 1.0, 0.3333, 0.1287], ["Ga", 0.1667, 0.6667, 0.1719], ["Ga", 0.3333, 1.0, 0.1719], ["Ga", 0.1667, 0.1667, 0.1719], ["Ga", 0.3333, 0.5, 0.1719], ["Ga", 0.5, 0.8333, 0.1719], ["Ga", 0.5, 0.3333, 0.1719], ["Ga", 0.6667, 0.6667, 0.1719], ["Ga", 0.8333, 1.0, 0.1719], ["Ga", 0.6667, 0.1667, 0.1719], ["Ga", 0.8333, 0.5, 0.1719], ["Ga", 0.0, 0.8333, 0.1719], ["Ga", 1.0, 0.3333, 0.1719], ["N", 0.0, 0.5, 0.1861], ["N", 0.1667, 0.8333, 0.1861], ["N", 0.0, 0.0, 0.1861], ["N", 0.1667, 0.3333, 0.1861], ["N", 0.3333, 0.6667, 0.1861], ["N", 0.3333, 0.1667, 0.1861], ["N", 0.5, 0.5, 0.1861], ["N", 0.6667, 0.8333, 0.1861], ["N", 0.5, 0.0, 0.1861], ["N", 0.6667, 0.3333, 0.1861], ["N", 0.8333, 0.6667, 0.1861], ["N", 0.8333, 0.1667, 0.1861], ["Ga", 0.0, 0.5, 0.2292], ["Ga", 0.1667, 0.8333, 0.2292], ["Ga", 0.0, 0.0, 0.2292], ["Ga", 0.1667, 0.3333, 0.2292], ["Ga", 0.3333, 0.6667, 0.2292], ["Ga", 0.3333, 0.1667, 0.2292], ["Ga", 0.5, 0.5, 0.2292], ["Ga", 0.6667, 0.8333, 0.2292], ["Ga", 0.5, 0.0, 0.2292], ["Ga", 0.6667, 0.3333, 0.2292], ["Ga", 0.8333, 0.6667, 0.2292], ["Ga", 0.8333, 0.1667, 0.2292], ["N", 0.1667, 0.6667, 0.2434], ["N", 0.3333, 1.0, 0.2434], ["N", 0.1667, 0.1667, 0.2434], ["N", 0.3333, 0.5, 0.2434], ["N", 0.5, 0.8333, 0.2434], ["N", 0.5, 0.3333, 0.2434], ["N", 0.6667, 0.6667, 0.2434], ["N", 0.8333, 1.0, 0.2434], ["N", 0.6667, 0.1667, 0.2434], ["N", 0.8333, 0.5, 0.2434], ["N", 0.0, 0.8333, 0.2434], ["N", 1.0, 0.3333, 0.2434], ["H", 0.3333, 1.0, 0.2659], ["H", 0.1667, 0.1667, 0.2659], ["H", 0.3333, 0.5, 0.2659], ["H", 0.5, 0.8333, 0.2659], ["H", 0.6667, 0.6667, 0.2659], ["H", 0.6667, 0.1667, 0.2659], ["H", 0.8333, 0.5, 0.2659], ["H", 0.0, 0.8333, 0.2659], ["H", 1.0, 0.3333, 0.2659], ["O", 0.5468, 0.6054, 0.8881], ["Si", 0.3156, 0.8549, 0.881], ["Hf", 0.0176, 0.3275, 0.6856], ["O", 0.5081, 0.9641, 0.9593], ["Hf", 0.7062, 0.5851, 0.8694], ["O", 0.0995, 0.9027, 0.8017], ["O", 0.6352, 0.2389, 0.9145], ["O", 0.3623, 0.6718, 0.6636], ["O", 0.498, 0.0061, 0.7109], ["O", 0.3697, 0.5834, 0.8303], ["O", 0.414, 0.7929, 0.8661], ["O", 0.2511, 0.153, 0.7612], ["O", 0.1159, 0.4928, 0.8559], ["O", 0.1117, 0.7834, 0.9588], ["O", 0.3332, 0.1618, 0.6583], ["O", 0.671, 0.2609, 0.7084], ["Si", 0.1559, 0.1789, 0.9471], ["O", 0.8188, 0.8296, 0.7087], ["Hf", 0.5317, 0.336, 0.934], ["O", 0.3153, 0.3432, 0.8085], ["Si", 0.8869, 0.1368, 0.8236], ["O", 0.5176, 0.5806, 0.7847], ["O", 0.3025, 0.3164, 0.7135], ["Hf", 0.146, 0.6374, 0.9343], ["Hf", 0.8251, 0.4634, 0.6891], ["O", 0.7501, 0.0635, 0.7187], ["O", 0.826, 0.1755, 0.9593], ["Hf", 0.0744, 0.33, 0.8852], ["Hf", 0.2416, 0.1558, 0.8803], ["O", 0.1253, 0.2003, 0.9126], ["O", 1.0, 0.6431, 0.7041], ["Hf", 0.5751, 0.9417, 0.8397], ["O", 0.5666, 0.5138, 0.837], ["O", 0.8337, 0.245, 0.8138], ["Si", 0.6451, 0.1191, 0.7273], ["O", 0.2694, 0.3677, 0.8726], ["Hf", 0.7011, 0.2928, 0.7946], ["O", 0.9875, 0.486, 0.9601], ["Hf", 0.6457, 0.6756, 0.9306], ["O", 0.0229, 0.161, 0.7043], ["Hf", 0.9544, 0.7664, 0.7278], ["O", 0.9885, 0.5571, 0.8183], ["O", 0.6746, 0.3464, 0.9637], ["O", 0.612, 0.7952, 0.9642], ["Hf", 0.6809, 0.6647, 0.6835], ["O", 0.0078, 0.66, 0.9067], ["Hf", 0.1037, 0.5762, 0.7353], ["O", 0.6427, 0.1586, 0.7614], ["Hf", 0.3677, 0.5854, 0.8781], ["O", 0.9628, 0.4501, 0.6591], ["O", 0.3863, 0.0146, 0.8689], ["Hf", 0.3541, 0.4951, 0.6897], ["O", 0.9296, 0.3926, 0.7163], ["O", 0.5266, 0.5965, 0.7161], ["O", 0.3286, 0.6922, 0.9623], ["O", 0.9372, 0.3833, 0.9013], ["Hf", 0.1759, 0.5602, 0.8107], ["O", 0.4703, 0.9901, 0.8136], ["O", 0.2516, 0.7536, 0.8035], ["O", 0.7615, 0.4319, 0.8673], ["Si", 0.4442, 0.4989, 0.8148], ["Hf", 0.9935, 0.8238, 0.9268], ["O", 0.5058, 0.5184, 0.6594], ["Hf", 0.1762, 0.1448, 0.8003], ["O", 0.499, 0.0057, 0.657], ["O", 0.1009, 0.9489, 0.7149], ["O", 0.185, 0.4823, 0.7074], ["O", 0.2183, 0.5309, 0.9094], ["Hf", 0.1712, 0.1108, 0.6896], ["O", 0.7457, 0.5645, 0.7157], ["Si", 0.3662, 0.2471, 0.7371], ["O", 0.8113, 0.6232, 0.6599], ["Hf", 0.9739, 0.5641, 0.8638], ["O", 0.5737, 0.2559, 0.8268], ["O", 0.1388, 0.9785, 0.9026], ["O", 0.5187, 0.4984, 0.9576], ["O", 0.0429, 0.0176, 0.9583], ["O", 0.1893, 0.3484, 0.6601], ["Hf", 0.8159, 0.3176, 0.9376], ["O", 0.1747, 0.7798, 0.8598], ["O", 0.2361, 0.0955, 0.8388], ["O", 0.2773, 0.7424, 0.7228], ["Hf", 0.3528, 0.8295, 0.6853], ["O", 0.8241, 0.7225, 0.9587], ["Hf", 0.637, 0.5587, 0.7556], ["O", 0.0009, 0.1428, 0.8003], ["O", 0.3677, 0.1412, 0.7125], ["O", 0.9688, 0.1835, 0.8557], ["O", 0.5131, 0.3518, 0.7516], ["O", 0.2114, 0.8381, 0.6616], ["Si", 0.4836, 0.8146, 0.9484], ["O", 0.1341, 0.4888, 0.7713], ["O", 0.6923, 0.8349, 0.6606], ["O", 0.6554, 0.3346, 0.6583], ["Hf", 0.8371, 0.0018, 0.6882], ["O", 0.317, 0.2009, 0.9555], ["O", 0.6621, 0.0948, 0.8665], ["Hf", 0.5869, 0.2212, 0.8696], ["O", 0.4365, 0.2587, 0.8931], ["O", 0.1439, 0.3015, 0.9631], ["Hf", 0.9321, 0.6928, 0.7977], ["O", 0.507, 0.7566, 0.9176], ["O", 0.7505, 0.4914, 0.7841], ["Hf", 0.5034, 0.1627, 0.6798], ["O", 0.8158, 0.7681, 0.9024], ["O", 0.0088, 0.0077, 0.6603], ["O", 0.7561, 0.9762, 0.8246], ["O", 0.827, 0.7387, 0.7658], ["O", 0.6691, 0.5059, 0.9139], ["O", 0.2963, 0.8194, 0.9149], ["Hf", 0.2668, 0.9176, 0.8239], ["O", 0.8567, 0.1613, 0.6601], ["O", 0.0291, 0.6848, 0.7605], ["O", 0.8845, 0.6842, 0.8452]]}, "structure_after_r2scan": {"lattice_angstrom": [[9.567, 5.524, 0.0], [-9.567, 5.524, 0.0], [0.0, 0.0, 45.317]], "sites_fractional": [["Ga", 0.0002, 0.495, 0.6192], ["Ga", 0.1744, 0.8337, 0.6218], ["Ga", 0.0036, 0.9994, 0.6196], ["Ga", 0.173, 0.334, 0.6189], ["Ga", 0.339, 0.6659, 0.6212], ["Ga", 0.3345, 0.1655, 0.6174], ["Ga", 0.504, 0.5005, 0.6184], ["Ga", 0.6716, 0.834, 0.6192], ["Ga", 0.5028, 0.0007, 0.6163], ["Ga", 0.67, 0.3357, 0.6176], ["Ga", 0.8371, 0.6625, 0.6194], ["Ga", 0.8384, 0.1665, 0.6194], ["N", 0.1701, 0.6637, 0.6068], ["N", 0.3344, 0.9991, 0.6039], ["N", 0.1685, 0.1665, 0.6047], ["N", 0.3378, 0.5019, 0.6051], ["N", 0.5034, 0.8317, 0.6054], ["N", 0.5017, 0.3339, 0.6043], ["N", 0.6719, 0.6674, 0.605], ["N", 0.837, 0.9994, 0.6049], ["N", 0.6729, 0.1687, 0.6047], ["N", 0.8375, 0.4991, 0.6041], ["N", 0.0052, 0.8314, 0.6067], ["N", 0.0052, 0.3318, 0.6049], ["Ga", 0.1674, 0.6665, 0.563], ["Ga", 0.3325, 0.9994, 0.5615], ["Ga", 0.1665, 0.1667, 0.5618], ["Ga", 0.3337, 0.5007, 0.5621], ["Ga", 0.5002, 0.8322, 0.5621], ["Ga", 0.5001, 0.3336, 0.5615], ["Ga", 0.6677, 0.667, 0.562], ["Ga", 0.8339, 0.0, 0.5621], ["Ga", 0.6681, 0.1673, 0.5617], ["Ga", 0.8342, 0.5003, 0.5615], ["Ga", 0.0011, 0.8331, 0.5629], ["Ga", 0.0007, 0.3332, 0.562], ["N", 0.0, 0.5, 0.5477], ["N", 0.1667, 0.8333, 0.5477], ["N", 0.0, 0.0, 0.5477], ["N", 0.1667, 0.3333, 0.5477], ["N", 0.3333, 0.6667, 0.5477], ["N", 0.3333, 0.1667, 0.5477], ["N", 0.5, 0.5, 0.5477], ["N", 0.6667, 0.8333, 0.5477], ["N", 0.5, 0.0, 0.5477], ["N", 0.6667, 0.3333, 0.5477], ["N", 0.8333, 0.6667, 0.5477], ["N", 0.8333, 0.1667, 0.5477], ["Ga", 0.0, 0.5, 0.5045], ["Ga", 0.1667, 0.8333, 0.5045], ["Ga", 0.0, 0.0, 0.5045], ["Ga", 0.1667, 0.3333, 0.5045], ["Ga", 0.3333, 0.6667, 0.5045], ["Ga", 0.3333, 0.1667, 0.5045], ["Ga", 0.5, 0.5, 0.5045], ["Ga", 0.6667, 0.8333, 0.5045], ["Ga", 0.5, 0.0, 0.5045], ["Ga", 0.6667, 0.3333, 0.5045], ["Ga", 0.8333, 0.6667, 0.5045], ["Ga", 0.8333, 0.1667, 0.5045], ["N", 0.1667, 0.6667, 0.4904], ["N", 0.3333, 1.0, 0.4904], ["N", 0.1667, 0.1667, 0.4904], ["N", 0.3333, 0.5, 0.4904], ["N", 0.5, 0.8333, 0.4904], ["N", 0.5, 0.3333, 0.4904], ["N", 0.6667, 0.6667, 0.4904], ["N", 0.8333, 1.0, 0.4904], ["N", 0.6667, 0.1667, 0.4904], ["N", 0.8333, 0.5, 0.4904], ["N", 0.0, 0.8333, 0.4904], ["N", 1.0, 0.3333, 0.4904], ["Ga", 0.1667, 0.6667, 0.4472], ["Ga", 0.3333, 1.0, 0.4472], ["Ga", 0.1667, 0.1667, 0.4472], ["Ga", 0.3333, 0.5, 0.4472], ["Ga", 0.5, 0.8333, 0.4472], ["Ga", 0.5, 0.3333, 0.4472], ["Ga", 0.6667, 0.6667, 0.4472], ["Ga", 0.8333, 1.0, 0.4472], ["Ga", 0.6667, 0.1667, 0.4472], ["Ga", 0.8333, 0.5, 0.4472], ["Ga", 0.0, 0.8333, 0.4472], ["Ga", 1.0, 0.3333, 0.4472], ["N", 0.0, 0.5, 0.4331], ["N", 0.1667, 0.8333, 0.4331], ["N", 0.0, 0.0, 0.4331], ["N", 0.1667, 0.3333, 0.4331], ["N", 0.3333, 0.6667, 0.4331], ["N", 0.3333, 0.1667, 0.4331], ["N", 0.5, 0.5, 0.4331], ["N", 0.6667, 0.8333, 0.4331], ["N", 0.5, 0.0, 0.4331], ["N", 0.6667, 0.3333, 0.4331], ["N", 0.8333, 0.6667, 0.4331], ["N", 0.8333, 0.1667, 0.4331], ["Ga", 0.0, 0.5, 0.3899], ["Ga", 0.1667, 0.8333, 0.3899], ["Ga", 0.0, 0.0, 0.3899], ["Ga", 0.1667, 0.3333, 0.3899], ["Ga", 0.3333, 0.6667, 0.3899], ["Ga", 0.3333, 0.1667, 0.3899], ["Ga", 0.5, 0.5, 0.3899], ["Ga", 0.6667, 0.8333, 0.3899], ["Ga", 0.5, 0.0, 0.3899], ["Ga", 0.6667, 0.3333, 0.3899], ["Ga", 0.8333, 0.6667, 0.3899], ["Ga", 0.8333, 0.1667, 0.3899], ["N", 0.1667, 0.6667, 0.3758], ["N", 0.3333, 1.0, 0.3758], ["N", 0.1667, 0.1667, 0.3758], ["N", 0.3333, 0.5, 0.3758], ["N", 0.5, 0.8333, 0.3758], ["N", 0.5, 0.3333, 0.3758], ["N", 0.6667, 0.6667, 0.3758], ["N", 0.8333, 1.0, 0.3758], ["N", 0.6667, 0.1667, 0.3758], ["N", 0.8333, 0.5, 0.3758], ["N", 0.0, 0.8333, 0.3758], ["N", 1.0, 0.3333, 0.3758], ["H", 0.3333, 1.0, 0.3533], ["H", 0.1667, 0.1667, 0.3533], ["H", 0.3333, 0.5, 0.3533], ["H", 0.5, 0.8333, 0.3533], ["H", 0.6667, 0.6667, 0.3533], ["H", 0.6667, 0.1667, 0.3533], ["H", 0.8333, 0.5, 0.3533], ["H", 0.0, 0.8333, 0.3533], ["H", 1.0, 0.3333, 0.3533], ["Ga", 0.9942, 0.4992, 0.001], ["Ga", 0.1579, 0.8292, 0.9979], ["Ga", 0.9991, 0.0001, 0.9992], ["Ga", 0.1609, 0.3333, 0.0021], ["Ga", 0.3291, 0.6682, 0.0029], ["Ga", 0.3276, 0.1692, 0.9987], ["Ga", 0.4982, 0.502, 0.9983], ["Ga", 0.6611, 0.8312, 0.0028], ["Ga", 0.499, 0.9986, 0.9988], ["Ga", 0.6652, 0.3363, 0.0034], ["Ga", 0.8295, 0.6739, 0.9975], ["Ga", 0.8304, 0.1669, 0.9989], ["N", 0.161, 0.6665, 0.0146], ["N", 0.329, 0.0002, 0.011], ["N", 0.1638, 0.1655, 0.0149], ["N", 0.3318, 0.5008, 0.0137], ["N", 0.4959, 0.8345, 0.0162], ["N", 0.4935, 0.3329, 0.0137], ["N", 0.6625, 0.6644, 0.0146], ["N", 0.8322, 0.0003, 0.013], ["N", 0.6629, 0.1655, 0.0143], ["N", 0.8319, 0.508, 0.0142], ["N", 0.997, 0.8349, 0.0138], ["N", 0.9943, 0.3332, 0.015], ["Ga", 0.1655, 0.6669, 0.0574], ["Ga", 0.3327, 0.9999, 0.0559], ["Ga", 0.1664, 0.1658, 0.0575], ["Ga", 0.334, 0.5001, 0.0572], ["Ga", 0.4996, 0.834, 0.0582], ["Ga", 0.4982, 0.3332, 0.0571], ["Ga", 0.6666, 0.6656, 0.0572], ["Ga", 0.8341, 0.0007, 0.0568], ["Ga", 0.6661, 0.1655, 0.0572], ["Ga", 0.834, 0.5026, 0.0572], ["Ga", 0.9993, 0.8332, 0.0567], ["Ga", 0.9988, 0.3332, 0.0576], ["N", 0.0, 0.5, 0.0714], ["N", 0.1667, 0.8333, 0.0714], ["N", 0.0, 0.0, 0.0714], ["N", 0.1667, 0.3333, 0.0714], ["N", 0.3333, 0.6667, 0.0714], ["N", 0.3333, 0.1667, 0.0714], ["N", 0.5, 0.5, 0.0714], ["N", 0.6667, 0.8333, 0.0714], ["N", 0.5, 0.0, 0.0714], ["N", 0.6667, 0.3333, 0.0714], ["N", 0.8333, 0.6667, 0.0714], ["N", 0.8333, 0.1667, 0.0714], ["Ga", 0.0, 0.5, 0.1146], ["Ga", 0.1667, 0.8333, 0.1146], ["Ga", 0.0, 0.0, 0.1146], ["Ga", 0.1667, 0.3333, 0.1146], ["Ga", 0.3333, 0.6667, 0.1146], ["Ga", 0.3333, 0.1667, 0.1146], ["Ga", 0.5, 0.5, 0.1146], ["Ga", 0.6667, 0.8333, 0.1146], ["Ga", 0.5, 0.0, 0.1146], ["Ga", 0.6667, 0.3333, 0.1146], ["Ga", 0.8333, 0.6667, 0.1146], ["Ga", 0.8333, 0.1667, 0.1146], ["N", 0.1667, 0.6667, 0.1287], ["N", 0.3333, 1.0, 0.1287], ["N", 0.1667, 0.1667, 0.1287], ["N", 0.3333, 0.5, 0.1287], ["N", 0.5, 0.8333, 0.1287], ["N", 0.5, 0.3333, 0.1287], ["N", 0.6667, 0.6667, 0.1287], ["N", 0.8333, 1.0, 0.1287], ["N", 0.6667, 0.1667, 0.1287], ["N", 0.8333, 0.5, 0.1287], ["N", 0.0, 0.8333, 0.1287], ["N", 1.0, 0.3333, 0.1287], ["Ga", 0.1667, 0.6667, 0.1719], ["Ga", 0.3333, 1.0, 0.1719], ["Ga", 0.1667, 0.1667, 0.1719], ["Ga", 0.3333, 0.5, 0.1719], ["Ga", 0.5, 0.8333, 0.1719], ["Ga", 0.5, 0.3333, 0.1719], ["Ga", 0.6667, 0.6667, 0.1719], ["Ga", 0.8333, 1.0, 0.1719], ["Ga", 0.6667, 0.1667, 0.1719], ["Ga", 0.8333, 0.5, 0.1719], ["Ga", 0.0, 0.8333, 0.1719], ["Ga", 1.0, 0.3333, 0.1719], ["N", 0.0, 0.5, 0.1861], ["N", 0.1667, 0.8333, 0.1861], ["N", 0.0, 0.0, 0.1861], ["N", 0.1667, 0.3333, 0.1861], ["N", 0.3333, 0.6667, 0.1861], ["N", 0.3333, 0.1667, 0.1861], ["N", 0.5, 0.5, 0.1861], ["N", 0.6667, 0.8333, 0.1861], ["N", 0.5, 0.0, 0.1861], ["N", 0.6667, 0.3333, 0.1861], ["N", 0.8333, 0.6667, 0.1861], ["N", 0.8333, 0.1667, 0.1861], ["Ga", 0.0, 0.5, 0.2292], ["Ga", 0.1667, 0.8333, 0.2292], ["Ga", 0.0, 0.0, 0.2292], ["Ga", 0.1667, 0.3333, 0.2292], ["Ga", 0.3333, 0.6667, 0.2292], ["Ga", 0.3333, 0.1667, 0.2292], ["Ga", 0.5, 0.5, 0.2292], ["Ga", 0.6667, 0.8333, 0.2292], ["Ga", 0.5, 0.0, 0.2292], ["Ga", 0.6667, 0.3333, 0.2292], ["Ga", 0.8333, 0.6667, 0.2292], ["Ga", 0.8333, 0.1667, 0.2292], ["N", 0.1667, 0.6667, 0.2434], ["N", 0.3333, 1.0, 0.2434], ["N", 0.1667, 0.1667, 0.2434], ["N", 0.3333, 0.5, 0.2434], ["N", 0.5, 0.8333, 0.2434], ["N", 0.5, 0.3333, 0.2434], ["N", 0.6667, 0.6667, 0.2434], ["N", 0.8333, 1.0, 0.2434], ["N", 0.6667, 0.1667, 0.2434], ["N", 0.8333, 0.5, 0.2434], ["N", 0.0, 0.8333, 0.2434], ["N", 1.0, 0.3333, 0.2434], ["H", 0.3333, 1.0, 0.2659], ["H", 0.1667, 0.1667, 0.2659], ["H", 0.3333, 0.5, 0.2659], ["H", 0.5, 0.8333, 0.2659], ["H", 0.6667, 0.6667, 0.2659], ["H", 0.6667, 0.1667, 0.2659], ["H", 0.8333, 0.5, 0.2659], ["H", 0.0, 0.8333, 0.2659], ["H", 1.0, 0.3333, 0.2659], ["O", 0.5493, 0.6162, 0.8867], ["Si", 0.3129, 0.8608, 0.8805], ["Hf", 0.0206, 0.3294, 0.6859], ["O", 0.5043, 0.9658, 0.9589], ["Hf", 0.7053, 0.5901, 0.8684], ["O", 0.0994, 0.909, 0.8008], ["O", 0.6356, 0.2444, 0.914], ["O", 0.3641, 0.6739, 0.6632], ["O", 0.5003, 0.0071, 0.7105], ["O", 0.3743, 0.5931, 0.8298], ["O", 0.4108, 0.7995, 0.8655], ["O", 0.2538, 0.158, 0.7613], ["O", 0.1188, 0.5013, 0.8558], ["O", 0.111, 0.7866, 0.9585], ["O", 0.3361, 0.1632, 0.6582], ["O", 0.6747, 0.2608, 0.7082], ["Si", 0.1543, 0.1816, 0.9466], ["O", 0.824, 0.831, 0.7078], ["Hf", 0.5304, 0.3387, 0.9334], ["O", 0.3123, 0.3501, 0.808], ["Si", 0.8854, 0.1462, 0.8221], ["O", 0.5161, 0.5825, 0.7835], ["O", 0.3084, 0.32, 0.7134], ["Hf", 0.1439, 0.6396, 0.9337], ["Hf", 0.8271, 0.464, 0.6893], ["O", 0.7523, 0.0637, 0.7183], ["O", 0.8238, 0.1763, 0.9589], ["Hf", 0.0745, 0.3356, 0.8844], ["Hf", 0.241, 0.161, 0.8798], ["O", 0.125, 0.2051, 0.9122], ["O", 0.0026, 0.6453, 0.7037], ["Hf", 0.5731, 0.9447, 0.8383], ["O", 0.5679, 0.5197, 0.8357], ["O", 0.8296, 0.253, 0.8128], ["Si", 0.6468, 0.1186, 0.7272], ["O", 0.2704, 0.3743, 0.8722], ["Hf", 0.6916, 0.2934, 0.7939], ["O", 0.9861, 0.4886, 0.9599], ["Hf", 0.6444, 0.6792, 0.9298], ["O", 0.0266, 0.1627, 0.7041], ["Hf", 0.9582, 0.769, 0.7275], ["O", 0.9917, 0.5643, 0.8178], ["O", 0.6741, 0.3498, 0.9633], ["O", 0.6101, 0.7981, 0.9637], ["Hf", 0.6835, 0.6659, 0.6833], ["O", 0.0067, 0.6634, 0.9064], ["Hf", 0.1071, 0.5791, 0.7352], ["O", 0.6414, 0.1567, 0.7611], ["Hf", 0.3675, 0.5927, 0.8777], ["O", 0.9641, 0.4501, 0.659], ["O", 0.3815, 0.0212, 0.8687], ["Hf", 0.3571, 0.4976, 0.6899], ["O", 0.9329, 0.3952, 0.7164], ["O", 0.53, 0.6003, 0.7157], ["O", 0.3261, 0.6939, 0.962], ["O", 0.9364, 0.3844, 0.9015], ["Hf", 0.1792, 0.5696, 0.8106], ["O", 0.4718, 0.0008, 0.8132], ["O", 0.2534, 0.7628, 0.8035], ["O", 0.7614, 0.4375, 0.8669], ["Si", 0.4439, 0.5047, 0.8141], ["Hf", 0.9929, 0.8279, 0.9264], ["O", 0.5076, 0.5209, 0.6591], ["Hf", 0.1729, 0.1517, 0.7997], ["O", 0.5006, 0.0075, 0.6566], ["O", 0.1056, 0.9507, 0.7146], ["O", 0.188, 0.485, 0.7071], ["O", 0.2166, 0.5351, 0.909], ["Hf", 0.1758, 0.1137, 0.6898], ["O", 0.747, 0.5653, 0.7154], ["Si", 0.3705, 0.2497, 0.7374], ["O", 0.8123, 0.623, 0.6595], ["Hf", 0.9743, 0.5717, 0.863], ["O", 0.5689, 0.2629, 0.8267], ["O", 0.136, 0.9827, 0.9022], ["O", 0.5173, 0.5008, 0.9573], ["O", 0.0407, 0.0202, 0.9578], ["O", 0.192, 0.3502, 0.66], ["Hf", 0.815, 0.3198, 0.9375], ["O", 0.1723, 0.7865, 0.8592], ["O", 0.232, 0.1026, 0.8382], ["O", 0.2801, 0.7443, 0.7225], ["Hf", 0.3543, 0.8308, 0.6851], ["O", 0.8222, 0.7246, 0.9584], ["Hf", 0.6402, 0.5617, 0.7556], ["O", 0.9992, 0.153, 0.7986], ["O", 0.3724, 0.1442, 0.7128], ["O", 0.9684, 0.1933, 0.8541], ["O", 0.5182, 0.3526, 0.7519], ["O", 0.2134, 0.8393, 0.6611], ["Si", 0.4805, 0.8165, 0.9481], ["O", 0.1391, 0.496, 0.7715], ["O", 0.6966, 0.8368, 0.6602], ["O", 0.6567, 0.3356, 0.6582], ["Hf", 0.8415, 0.0034, 0.6882], ["O", 0.3147, 0.2029, 0.9551], ["O", 0.6568, 0.0967, 0.8654], ["Hf", 0.5863, 0.2261, 0.8691], ["O", 0.4353, 0.2629, 0.8927], ["O", 0.1419, 0.3032, 0.9629], ["Hf", 0.9345, 0.6985, 0.7972], ["O", 0.5018, 0.7578, 0.9172], ["O", 0.7523, 0.4951, 0.7838], ["Hf", 0.5063, 0.1642, 0.6799], ["O", 0.8157, 0.7727, 0.9022], ["O", 0.0143, 0.0113, 0.6601], ["O", 0.7556, 0.9852, 0.823], ["O", 0.8282, 0.7419, 0.7653], ["O", 0.6633, 0.5089, 0.913], ["O", 0.2931, 0.8226, 0.9143], ["Hf", 0.2672, 0.9269, 0.8234], ["O", 0.8605, 0.162, 0.6599], ["O", 0.0316, 0.688, 0.7602], ["O", 0.8842, 0.6897, 0.8446]]}, "definitions": "The barrier for holes is the channel's valence edge less the insulator's, and that for electrons is the insulator's conduction edge less the channel's. By our own rule, the glass's valence edge passes over one filled level for every 20 anions, which in oxides usually puts it 0.2 to 0.7 eV under the highest, and with nitrogen can put it further. Its conduction edge passes over up to as many empty levels that are spread over fewer than ten atoms.", "notes_on_the_results": {"known_limit": "Against 12 measured cases on GaN and SiC, ten of this method's conduction edges were within about 0.8 eV, as often high as low. MgO's was about 3 eV too low, and that of an oxide of Al and Ti 1.5 eV too high. So a change in the barrier for electrons between insulators was no better than predicting none. "}, "run_times": ["r²SCAN and HSE06 on the channel's crystal (4 atoms): 11 s on 16 vCPUs (Intel Xeon).", "melt, quench and vibrations of the glass with PET-MAD, 6 runs (105 atoms): 2,193 to 2,435 s each on 4 vCPUs (AMD EPYC).", "r²SCAN relaxation of the glass in the DFT code, 6 runs (105 atoms): 224 to 977 s each on 16 vCPUs (AMD EPYC, Intel Xeon).", "levels of the glass in the DFT code, once with HSE06 and twice with dielectric-dependent PBE0, 6 runs (105 atoms): 405 to 776 s each on 16 vCPUs (AMD EPYC, Intel Xeon).", "melt and quench of the insulator on the channel with PET-MAD, 10 runs (282 atoms): 872 to 2,160 s each on 16 vCPUs (AMD EPYC, Intel Xeon).", "r²SCAN relaxation of the stack in the DFT code, 10 runs (372 atoms): 376 to 1,390 s each on 16 vCPUs (AMD EPYC, Intel Xeon)."]}